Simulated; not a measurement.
{"formula": "NaCeIn2Br6", "space_group": "R3", "property": "refractive index and optical absorption", "method": {"name": "r²SCAN+U by independent particles, moved to HSE06's gap, without excitons, local fields, phonons or spin–orbit coupling", "program": "dft", "known_error": "We have no test on magnets, and in our tests on 54 other crystals with direct gaps over 1.2 eV, it missed the refractive index measured below the gap by 3% on average."}, "notes": ["In a magnet one shift for all transitions is crude, and those within an ion's own shell, which colour many such crystals, are missing. r²SCAN+U misplaces the f levels of Ce, so the transitions from or to them are unreliable.", "Spin–orbit coupling, which is left out, splits a partly filled f shell, and may change the gap and this spectrum markedly.", "The onsets share the error of HSE06's gap. We have no test on such magnets, and in our tests on 44 magnetic insulators of 3d metals HSE06 missed the measured gap by 0.7 eV on average.", "Coordinates of k are in the reciprocal axes of the conventional cell.", "The remaining notes are on the crystal's structure and ground state.", "In our tests on UO₂, CeO₂ and CeF₃, the gap in r²SCAN+U was about 1 to 3 eV too narrow (against the measured gaps in Chen and Kaltsoyannis, J. Phys. Chem. C 126, 11426, 2022; Lukens et al., Chemical Science, 2023; and Itoh et al., Journal of Luminescence, 2009).", "r²SCAN+U can choose the wrong magnetic order, or give one to a crystal that really has none."], "caution": "The crystal's structure or ground state is in some doubt; see the notes after the results.", "values": {"refractive_index_at_long_wavelengths": 1.82, "electronic_permittivity": 3.3, "refractive_index_at_589_nm": 1.86, "refractive_index_at_589_nm_by_polarisation": {"across c": 1.86, "along c": 1.84}, "birefringence_at_long_wavelengths": 0.016, "birefringence_at_589_nm": 0.018, "abbe_number": 30, "onset_of_direct_absorption_at_1_per_μm_eV": 4.75, "onset_above_band_gap_eV": 0.6, "onset_of_direct_absorption_at_10_per_μm_eV": 5.94, "direct_absorption_at_589_nm_per_μm": 0, "efficiency_of_an_ideal_solar_cell_0.5_μm_thick_by_direct_absorption_percent": 0.0}, "structure": {"cell": {"a": 8.008, "c": 19.684}, "sites": [["Na", "3a", 0, 0, 0], ["Ce", "3a", 0, 0, 0.4957], ["In", "3a", 0, 0, 0.282], ["In", "3a", 0, 0, 0.7862], ["Br", "9b", 0.0844, 0.3457, 0.5708], ["Br", "9b", 0.0819, 0.7244, 0.0688]], "relaxed_in": "r²SCAN+U (U = 1 eV on Ce)", "starting_structure": "a calculated one from the Alexandria database"}, "ground_state": {"method": "r²SCAN+U", "program": "dft", "energy_above_hull_meV_per_atom": 35, "magnetic_order": "ferromagnetic", "kind_of_order_is_decided_in_this_method": false}, "notes_on_the_results": {"notes": ["Every transition is moved up by 2.06 eV, which makes the least direct gap 4.19 eV, as in HSE06. The band gap in HSE06 is 4.14 eV, and without a phonon or the flip of a spin nothing is absorbed between the two.", "The transition across r²SCAN+U's least direct gap, at the zone-boundary point k = (0.5, 0, 0.5), is forbidden or nearly so: its Kane energy 2|p|²/m is under 0.01 eV. The first transition at that point whose mean Kane energy is 1 eV or more lies 1.90 eV higher.", "Direct absorption that is under 1 per μm, but can still matter in a thick piece, begins at the least direct gap of 4.19 eV.", "The polarisations' onsets lie close together: their spread, from where one reaches 1 per μm to where all do, is 0.07 eV.", "Up to 11 eV, the mean ε₂, smoothed by 0.1 eV, has peaks of 4.2 at 6.7 eV, 8.3 at 7.5 eV and 4.3 at 9.7 eV.", "The remaining notes are on the crystal's structure and ground state.", "The magnetic order is undecided, since the lowest states are too close to rank with confidence. The spins lie 8.0 Å or more apart and hardly couple, so they would be paramagnetic at all but the lowest temperatures."]}, "run_times": {"this_property": ["HSE06 single point with band energies (10 atoms, 3×3×3 k-mesh, bands at 4 k-points, spin-polarised): 4.8 min on 16 vCPUs (Intel Xeon).", "r²SCAN+U single point with independent-particle optics, 2 runs (10 atoms, 128 k-points, spin-polarised): 84 s (1 k-point for the optics, 34 empty bands) and 5.5 min (74 empty bands, k·p interpolation between the k-points) on 16 vCPUs (Intel Xeon).", "Together these used 3.1 vCPU-hours."]}}